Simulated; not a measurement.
{"formula": "C5H9O4PS", "space_group": "Pna2_1", "property": "band gap", "method": {"name": "HSE06, without phonons or spin–orbit coupling, but for the values that name the coupling", "program": "dft", "known_error": "In our tests on crystals of molecules or rare-gas atoms, HSE06's gap was 2 to 4.6 eV narrower than our G₀W₀'s and 3.8 narrower than one measured band gap, though 0.3 above one edge of absorption."}, "notes": ["HSE06's band edges were sought on its k-mesh, at points where the ground state's bands lie at or near their edges, and where its own levels pointed to a narrower gap. So a place that symmetry doesn't fix is usually taken from those bands, and is only rough.", "Coordinates of k are in the reciprocal axes of the conventional cell."], "values": {"band_gap_eV": 6.76, "gap_type": "indirect, but nearly direct", "valence_top_at": "Γ", "conduction_bottom_at": "near k = (0, 0, 0.25)", "least_direct_gap_eV": 6.79, "least_direct_gap_at": "near k = (0, 0, 0.25)", "band_gap_with_spin_orbit_eV": 6.76}, "structure": {"cell": {"a": 11.239, "b": 9.426, "c": 7.029}, "sites": [["C", "4a", 0.0694, 0.1514, 0], ["C", "4a", 0.1139, 0.1807, 0.343], ["C", "4a", 0.1659, 0.1328, 0.1529], ["C", "4a", 0.2023, 0.9769, 0.1645], ["C", "4a", 0.2237, 0.7224, 0.6123], ["H", "4a", -0.0125, 0.1042, 0.056], ["H", "4a", 0.0383, 0.1154, 0.3849], ["H", "4a", 0.0531, 0.2645, 0.976], ["H", "4a", 0.0875, 0.2918, 0.3384], ["H", "4a", 0.1254, 0.9084, 0.1895], ["H", "4a", 0.1412, 0.1394, 0.7434], ["H", "4a", 0.1838, 0.6963, 0.475], ["H", "4a", 0.249, 0.9436, 0.0363], ["H", "4a", 0.244, 0.8352, 0.62], ["P", "4a", 0.1739, 0.5971, 0.927], ["O", "4a", 0.0964, 0.0791, 0.8288], ["O", "4a", 0.1318, 0.6951, 0.7568], ["O", "4a", 0.2044, 0.169, 0.4939], ["O", "4a", 0.2159, 0.455, 0.8251], ["S", "4a", 0.0622, 0.5715, 0.1281]], "relaxed_in": "r²SCAN+rVV10", "starting_structure": "a measured one from the Crystallography Open Database"}, "ground_state": {"method": "r²SCAN+rVV10", "program": "dft", "energy_above_hull_meV_per_atom": 205, "band_gap_eV": 5.85, "magnetic_order": "none"}, "notes_on_the_results": {"notes": ["At their nearest, the two edges' k-points lie 0.23 Å⁻¹ apart.", "Spin–orbit coupling doesn't change the gap in r²SCAN on this structure, and so is taken not to change HSE06's.", "The remaining notes are on the crystal's structure and ground state.", "Its volume ends 7% smaller than in the measured structure from which it began. The calculation leaves out thermal and zero-point expansion."]}, "run_times": {"this_property": ["HSE06 single point with band energies (80 atoms, 12 k-points, bands at 9 k-points): 73 s on 32 vCPUs (Intel Xeon).", "r²SCAN single point, 2 runs (80 atoms): 19 s (18 k-points) and 20 s (48 k-points) on 16 vCPUs.", "r²SCAN single point with band energies, 2 runs (80 atoms, 18 k-points): 35 s (bands at 23 k-points) and 49 s (bands at 41 k-points) on 16 vCPUs (AMD EPYC).", "r²SCAN+SOC single point with band energies (80 atoms, 18 k-points, with a search for the band edges over many further k-points): 3.2 min on 16 vCPUs (AMD EPYC).", "Together these used 2.0 vCPU-hours.", "Of these, the runs added for a study of the band edges with spin–orbit coupling (methods run: r²SCAN, r²SCAN+SOC) used 84 vCPU-minutes.", "A calculation may also rest on runs that weren't added for it."]}}